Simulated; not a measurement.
{"material": "monolayer BiOCl on Ti(10-11)", "family": "contacts to monolayer semiconductors", "design": {"channel": "BiOCl", "contact": "Ti", "face": "(10-11)"}, "system": "monolayer BiOCl on Ti(10-11)", "channel": "BiOCl", "contact": "Ti", "contact_structure": "hcp", "contact_face": "(10-11)", "method": "One unstrained sheet on a slab of the contact, relaxed in r²SCAN+rVV10 by our DFT code, with 0.1 eV of Gaussian smearing, from a structure that the learned potential PET-MAD had chosen and relaxed. The Fermi level and the electrostatic potential are from r²SCAN+rVV10 single points in our DFT code. The work of separation is from r²SCAN+rVV10 single points on the whole and its two parts, in our DFT code. The free sheet's HSE06 band edges, from our DFT code, with spin–orbit shifts from HSE06 runs with and without the coupling in our DFT code, are placed by the electrostatic potential at the sheet's innermost atoms. The values are the cells' weighted mean. The check against measurements used spin–orbit shifts from r²SCAN+rVV10 in VASP, and wasn't repeated with the shifts that are used here.", "check_against_measurements": {"summary": "Against published spectra of 18 monolayers on clean conductors (such as those of Bruix et al.), hole barriers were 0.20 eV off (root mean square, and 0.64 at worst), and the change from one channel to another 0.13 eV off, while three monolayer transistors' electron barriers (Xing et al. and Liu et al.) were 0.16 to 0.63 eV under the calculated ones. The change from one contact to another is much less sure: in those spectra it was 0.23 eV off, no better than predicting no change (0.20), and in devices, mostly of thicker flakes that were calculated as one sheet, it was 0.34 eV off against 0.42, a gain that rests on one laboratory's series, with only 5 of 14 large calculated changes measured at half their size or more. One more measured contact gave no result, as its relaxation didn't settle. A later comparison, with one spectrum each of MoSSe, WSSe, PtTe₂, phosphorene, arsenene and PbI₂ (such as that of Sakano et al.), was worse: their hole barriers were 0.38 eV off (0.73 for phosphorene), and a change of channel 0.41 eV, against 0.73 for predicting none. Beyond those, only the dichalcogenides of Mo and W, PtSe₂, InSe and GaSe were compared. The other properties, the metallic compounds and most of the other contacts weren't.", "properties": {"electron barrier": {"bar": "missed, with an error of 0.23 eV in a change of contact in spectra, against 0.20 for predicting no change, though it met the bar in devices and, over all the spectra, for a change of channel", "least_change_taken_as_resolved": "0.45 eV"}, "hole barrier": {"bar": "missed, with an error of 0.23 eV in a change of contact in spectra, against 0.20 for predicting no change, though it met the bar in devices and, over all the spectra, for a change of channel", "least_change_taken_as_resolved": "0.45 eV"}}, "failed": {"a barrier's change between two contacts, against spectra": "an error in a change of 0.23 eV, against a bar of 0.40 and 0.20 for predicting no change, though it beat that against devices"}}, "limits": "This is an ideal, clean and static contact to an undoped sheet, unlike a metal that is evaporated straight onto one. The free sheet's edges are moved rigidly, which leaves out the contact's screening of the gap and the mixing of their states. Barriers read from transistors can be far lower. Only pure Fe, Co and Ni have spin, and no charge density wave is looked for, though a contact's free top layer can relax into one. The sheet can shift one thin slab's work function by up to about 0.3 eV.", "caution": "Some of these results are doubtful; see the notes after them.", "definitions": "The electron barrier is the sheet's conduction edge less the Fermi level, and the hole barrier the Fermi level less its valence edge. The spacing is between the two facing planes of atoms. The work of separation parts the two without letting either relax.", "free_sheet": {"structure": "matlockite type", "lattice_A": [3.851, 3.851], "ionisation_energy_eV": 8.152, "electron_affinity_eV": 4.731}, "values": {"electron_barrier_eV": 0.668, "hole_barrier_eV": 2.753, "work_function_of_slab_underside_eV": 4.313, "vacuum_level_change_on_adding_sheet_eV": 1.039, "rigid_work_of_separation_J_per_m2": 4.485, "spacing_between_outer_planes_A": 1.769}, "cells": [{"contact_thickness": "8 planes", "contact_strains": [0.0032, -0.0425], "area_A2": 118.67, "weight": 0.5, "values": {"electron_barrier_eV": 0.673, "hole_barrier_eV": 2.748, "work_function_of_slab_underside_eV": 4.304, "vacuum_level_change_on_adding_sheet_eV": 1.054, "rigid_work_of_separation_J_per_m2": 4.484, "spacing_between_outer_planes_A": 1.768}, "largest_force_eV_per_A": 0.022, "structure_from_learned_potential": {"cell_A": [[3.851, 3.851, 0.0], [-15.406, 15.406, 0.0], [0.0, 0.0, 29.549]], "symbols": ["Bi", "Cl", "Bi", "O", "O", "Cl", "Bi", "Cl", "Bi", "O", "O", "Cl", "Bi", "Cl", "Bi", "O", "O", "Cl", "Bi", "Cl", "Bi", "O", "O", "Cl", "Bi", "Cl", "Bi", "O", "O", "Cl", "Bi", "Cl", "Bi", "O", "O", "Cl", "Bi", "Cl", "Bi", "O", "O", "Cl", "Bi", "Cl", "Bi", "O", "O", "Cl", "Ti", "Ti", "Ti", "Ti", "Ti", "Ti", "Ti", "Ti", "Ti", "Ti", "Ti", "Ti", "Ti", "Ti", "Ti", "Ti", "Ti", "Ti", "Ti", "Ti", "Ti", "Ti", "Ti", "Ti", "Ti", "Ti", "Ti", "Ti", "Ti", "Ti", "Ti", "Ti", "Ti", "Ti", "Ti", "Ti", "Ti", "Ti", "Ti", "Ti", "Ti", "Ti", "Ti", "Ti", "Ti", "Ti", "Ti", "Ti", "Ti", "Ti", "Ti", "Ti", "Ti", "Ti", "Ti", "Ti", "Ti", "Ti", "Ti", "Ti", "Ti", "Ti", "Ti", "Ti"], "positions_A": [[-24.051, 27.979, 20.913], [-22.022, 29.943, 22.126], [-22.211, 30.065, 18.466], [-24.083, 30.042, 19.583], [-22.139, 28.081, 19.364], [-24.002, 28.512, 15.577], [-24.175, 31.952, 21.03], [-21.944, 33.604, 22.468], [-22.3, 33.979, 18.66], [-24.054, 33.79, 19.842], [-22.135, 31.943, 19.613], [-23.514, 31.771, 15.788], [-20.278, 24.058, 20.476], [-18.367, 25.983, 21.975], [-19.345, 26.219, 16.111], [-20.372, 26.042, 19.45], [-18.328, 24.004, 19.326], [-20.048, 23.193, 15.708], [-20.146, 27.872, 20.641], [-18.352, 29.971, 22.131], [-18.272, 29.884, 18.278], [-20.244, 30.038, 19.43], [-18.372, 28.025, 19.325], [-20.766, 29.106, 15.648], [-16.368, 20.312, 20.898], [-14.45, 22.345, 22.086], [-14.288, 22.16, 18.434], [-16.276, 22.201, 19.331], [-14.305, 20.292, 19.544], [-15.619, 20.612, 15.819], [-16.532, 24.231, 20.573], [-14.383, 25.991, 22.082], [-14.444, 26.033, 18.255], [-16.317, 25.97, 19.265], [-14.324, 24.119, 19.403], [-16.386, 23.841, 15.65], [-12.547, 16.392, 21.121], [-10.632, 18.33, 22.549], [-11.438, 17.703, 16.269], [-12.58, 18.31, 19.976], [-10.651, 16.388, 19.935], [-13.289, 15.782, 15.643], [-12.415, 20.196, 21.05], [-10.754, 22.425, 22.468], [-10.374, 22.048, 18.679], [-12.423, 22.238, 19.586], [-10.577, 20.305, 19.875], [-12.144, 21.346, 15.563], [1.465, 5.259, 13.938], [-0.005, 0.097, 13.972], [-0.883, 6.676, 13.912], [-3.055, 8.244, 13.985], [-5.566, 9.642, 13.96], [-8.02, 11.11, 13.917], [-10.42, 12.581, 13.878], [-13.006, 13.94, 13.978], [-1.019, 3.817, 13.747], [1.485, 2.478, 13.851], [-3.456, 5.302, 13.667], [-5.975, 6.853, 13.849], [-8.28, 8.285, 13.701], [-6.859, 13.532, 13.694], [-9.192, 15.021, 13.815], [-11.586, 16.396, 13.667], [-0.592, 1.779, 11.744], [-13.59, 15.741, 11.744], [-2.999, 3.223, 11.744], [-1.555, 8.519, 11.744], [-3.962, 9.963, 11.744], [-6.369, 11.408, 11.744], [-8.776, 12.852, 11.744], [-11.183, 14.296, 11.744], [0.834, 4.242, 11.53], [-12.164, 18.204, 11.53], [-1.573, 5.686, 11.53], [-3.98, 7.13, 11.53], [-6.387, 8.575, 11.53], [-8.794, 10.019, 11.53], [-11.202, 11.463, 11.53], [-9.757, 16.759, 11.53], [1.224, 2.114, 9.418], [-11.775, 16.075, 9.418], [-1.184, 3.558, 9.418], [-3.591, 5.002, 9.418], [-5.998, 6.447, 9.418], [-4.554, 11.742, 9.418], [-6.961, 13.187, 9.418], [-9.368, 14.631, 9.418], [2.65, 4.577, 9.097], [-14.201, 14.687, 9.097], [0.242, 6.021, 9.097], [-2.165, 7.465, 9.097], [-4.572, 8.91, 9.097], [-6.979, 10.354, 9.097], [-9.386, 11.798, 9.097], [-11.793, 13.242, 9.097], [-12.367, 17.854, 7.266], [-9.96, 16.41, 7.266], [0.632, 3.893, 7.266], [-1.775, 5.337, 7.266], [-4.182, 6.781, 7.266], [-6.59, 8.226, 7.266], [-8.997, 9.67, 7.266], [-7.552, 14.966, 7.266], [0.614, 1.06, 7.0], [-12.385, 15.021, 7.0], [-1.794, 2.504, 7.0], [-0.349, 7.8, 7.0], [-2.756, 9.244, 7.0], [-5.164, 10.688, 7.0], [-7.571, 12.133, 7.0], [-9.978, 13.577, 7.0]]}, "structure_after_dft": {"cell_A": [[3.851, 3.851, 0.0], [-15.406, 15.406, 0.0], [0.0, 0.0, 29.549]], "symbols": ["Bi", "Cl", "Bi", "O", "O", "Cl", "Bi", "Cl", "Bi", "O", "O", "Cl", "Bi", "Cl", "Bi", "O", "O", "Cl", "Bi", "Cl", "Bi", "O", "O", "Cl", "Bi", "Cl", "Bi", "O", "O", "Cl", "Bi", "Cl", "Bi", "O", "O", "Cl", "Bi", "Cl", "Bi", "O", "O", "Cl", "Bi", "Cl", "Bi", "O", "O", "Cl", "Ti", "Ti", "Ti", "Ti", "Ti", "Ti", "Ti", "Ti", "Ti", "Ti", "Ti", "Ti", "Ti", "Ti", "Ti", "Ti", "Ti", "Ti", "Ti", "Ti", "Ti", "Ti", "Ti", "Ti", "Ti", "Ti", "Ti", "Ti", "Ti", "Ti", "Ti", "Ti", "Ti", "Ti", "Ti", "Ti", "Ti", "Ti", "Ti", "Ti", "Ti", "Ti", "Ti", "Ti", "Ti", "Ti", "Ti", "Ti", "Ti", "Ti", "Ti", "Ti", "Ti", "Ti", "Ti", "Ti", "Ti", "Ti", "Ti", "Ti", "Ti", "Ti", "Ti", "Ti"], "positions_A": [[-23.927, 28.67, 20.739], [-22.018, 30.626, 21.978], [-21.956, 30.561, 18.298], [-23.898, 30.567, 19.311], [-21.967, 28.66, 19.375], [-24.027, 28.622, 15.616], [-24.015, 32.622, 20.604], [-21.908, 34.361, 22.061], [-22.062, 34.507, 18.216], [-23.846, 34.437, 19.358], [-21.98, 32.483, 19.335], [-23.71, 32.001, 15.836], [-20.08, 24.883, 20.862], [-18.136, 26.799, 22.29], [-19.261, 25.825, 16.038], [-20.111, 26.752, 19.606], [-18.126, 24.816, 19.75], [-19.645, 22.296, 15.637], [-19.964, 28.614, 20.752], [-18.283, 30.76, 22.214], [-17.956, 30.458, 18.358], [-20.059, 30.58, 19.382], [-18.101, 28.751, 19.594], [-20.542, 29.007, 15.758], [-16.188, 20.986, 20.817], [-14.203, 22.896, 22.045], [-14.312, 22.985, 18.372], [-16.191, 22.971, 19.489], [-14.288, 21.028, 19.349], [-16.059, 20.409, 15.828], [-16.282, 24.969, 20.9], [-14.092, 26.629, 22.306], [-14.4, 26.965, 18.515], [-16.132, 26.804, 19.716], [-14.267, 24.879, 19.482], [-16.53, 23.361, 15.727], [-12.348, 17.107, 20.549], [-10.418, 19.043, 22.024], [-11.62, 17.803, 16.234], [-12.427, 19.076, 19.44], [-10.418, 17.028, 19.373], [-13.564, 15.988, 15.566], [-12.23, 20.885, 20.655], [-10.477, 22.984, 22.101], [-10.341, 22.859, 18.276], [-12.371, 22.947, 19.371], [-10.431, 21.056, 19.394], [-12.768, 21.172, 15.846], [1.156, 5.148, 13.993], [-0.288, 0.272, 14.024], [-1.022, 6.506, 13.868], [-3.098, 8.208, 13.985], [-5.624, 9.785, 13.9], [-8.269, 11.277, 13.968], [-10.594, 12.739, 13.946], [-13.184, 14.125, 13.982], [-1.025, 3.508, 13.879], [1.53, 2.358, 13.776], [-3.664, 5.229, 13.89], [-5.909, 6.9, 13.769], [-8.215, 8.337, 13.755], [-6.745, 13.645, 13.777], [-9.105, 15.056, 13.808], [-11.547, 16.394, 13.662], [-0.592, 1.779, 11.774], [-13.59, 15.741, 11.774], [-2.999, 3.223, 11.774], [-1.555, 8.519, 11.774], [-3.962, 9.963, 11.774], [-6.369, 11.408, 11.774], [-8.776, 12.852, 11.774], [-11.183, 14.296, 11.774], [0.834, 4.242, 11.544], [-12.164, 18.204, 11.544], [-1.573, 5.686, 11.544], [-3.98, 7.13, 11.544], [-6.387, 8.575, 11.544], [-8.794, 10.019, 11.544], [-11.202, 11.463, 11.544], [-9.757, 16.759, 11.544], [1.224, 2.114, 9.493], [-11.775, 16.075, 9.493], [-1.184, 3.558, 9.493], [-3.591, 5.002, 9.493], [-5.998, 6.447, 9.493], [-4.554, 11.742, 9.493], [-6.961, 13.187, 9.493], [-9.368, 14.631, 9.493], [2.65, 4.577, 9.221], [-14.201, 14.687, 9.221], [0.242, 6.021, 9.221], [-2.165, 7.465, 9.221], [-4.572, 8.91, 9.221], [-6.979, 10.354, 9.221], [-9.386, 11.798, 9.221], [-11.793, 13.242, 9.221], [-12.367, 17.854, 7.354], [-9.96, 16.41, 7.354], [0.632, 3.893, 7.354], [-1.775, 5.337, 7.354], [-4.182, 6.781, 7.354], [-6.59, 8.226, 7.354], [-8.997, 9.67, 7.354], [-7.552, 14.966, 7.354], [0.614, 1.06, 7.057], [-12.385, 15.021, 7.057], [-1.794, 2.504, 7.057], [-0.349, 7.8, 7.057], [-2.756, 9.244, 7.057], [-5.164, 10.688, 7.057], [-7.571, 12.133, 7.057], [-9.978, 13.577, 7.057]]}}, {"contact_thickness": "10 planes", "contact_strains": [0.0032, -0.0425], "area_A2": 118.67, "weight": 0.5, "values": {"electron_barrier_eV": 0.663, "hole_barrier_eV": 2.759, "work_function_of_slab_underside_eV": 4.322, "vacuum_level_change_on_adding_sheet_eV": 1.024, "rigid_work_of_separation_J_per_m2": 4.487, "spacing_between_outer_planes_A": 1.77}, "largest_force_eV_per_A": 0.028, "structure_from_learned_potential": {"cell_A": [[3.851, 3.851, 0.0], [-15.406, 15.406, 0.0], [0.0, 0.0, 31.782]], "symbols": ["Bi", "Cl", "Bi", "O", "O", "Cl", "Bi", "Cl", "Bi", "O", "O", "Cl", "Bi", "Cl", "Bi", "O", "O", "Cl", "Bi", "Cl", "Bi", "O", "O", "Cl", "Bi", "Cl", "Bi", "O", "O", "Cl", "Bi", "Cl", "Bi", "O", "O", "Cl", "Bi", "Cl", "Bi", "O", "O", "Cl", "Bi", "Cl", "Bi", "O", "O", "Cl", "Ti", "Ti", "Ti", "Ti", "Ti", "Ti", "Ti", "Ti", "Ti", "Ti", "Ti", "Ti", "Ti", "Ti", "Ti", "Ti", "Ti", "Ti", "Ti", "Ti", "Ti", "Ti", "Ti", "Ti", "Ti", "Ti", "Ti", "Ti", "Ti", "Ti", "Ti", "Ti", "Ti", "Ti", "Ti", "Ti", "Ti", "Ti", "Ti", "Ti", "Ti", "Ti", "Ti", "Ti", "Ti", "Ti", "Ti", "Ti", "Ti", "Ti", "Ti", "Ti", "Ti", "Ti", "Ti", "Ti", "Ti", "Ti", "Ti", "Ti", "Ti", "Ti", "Ti", "Ti", "Ti", "Ti", "Ti", "Ti", "Ti", "Ti", "Ti", "Ti", "Ti", "Ti", "Ti", "Ti", "Ti", "Ti", "Ti", "Ti"], "positions_A": [[-17.368, 19.314, 23.35], [-15.441, 21.238, 24.782], [-16.263, 20.587, 18.529], [-17.382, 21.218, 22.168], [-15.46, 19.293, 22.172], [-18.177, 18.732, 17.886], [-17.213, 23.099, 23.254], [-15.52, 25.283, 24.702], [-15.195, 24.972, 20.891], [-17.238, 25.143, 21.831], [-15.38, 23.214, 22.069], [-17.089, 24.195, 17.889], [-13.484, 15.454, 23.177], [-11.46, 17.418, 24.4], [-11.639, 17.531, 20.74], [-13.514, 17.496, 21.857], [-11.572, 15.542, 21.632], [-13.424, 16.026, 17.856], [-13.593, 19.447, 23.302], [-11.376, 21.093, 24.729], [-11.716, 21.454, 20.924], [-13.459, 21.28, 22.111], [-11.578, 19.408, 21.881], [-12.946, 19.318, 18.082], [-9.716, 11.556, 22.791], [-7.789, 13.468, 24.287], [-8.748, 13.731, 18.366], [-9.791, 13.516, 21.748], [-7.744, 11.475, 21.675], [-9.444, 10.672, 17.99], [-9.583, 15.353, 22.925], [-7.778, 17.442, 24.413], [-7.701, 17.341, 20.567], [-9.675, 17.502, 21.696], [-7.803, 15.496, 21.64], [-10.171, 16.602, 17.944], [-5.766, 7.791, 23.184], [-3.816, 9.829, 24.383], [-3.716, 9.679, 20.708], [-5.685, 9.705, 21.658], [-3.718, 7.791, 21.785], [-5.131, 8.066, 18.136], [-5.942, 11.724, 22.916], [-3.754, 13.472, 24.389], [-3.862, 13.525, 20.588], [-5.737, 13.453, 21.586], [-3.733, 11.619, 21.731], [-5.825, 11.3, 17.945], [1.396, 5.314, 16.248], [0.142, 0.1, 16.163], [-1.072, 6.875, 16.256], [-3.456, 8.127, 16.241], [-5.726, 9.536, 16.206], [-7.86, 11.124, 16.271], [-10.37, 12.538, 16.266], [-12.86, 14.027, 16.191], [-0.972, 3.88, 15.941], [1.419, 2.527, 16.112], [-3.344, 5.326, 16.143], [-5.852, 6.642, 16.054], [-8.285, 8.162, 15.964], [-6.947, 13.601, 16.126], [-9.234, 15.056, 15.983], [-11.671, 16.44, 15.985], [-0.592, 1.779, 14.033], [-13.59, 15.741, 14.033], [-2.999, 3.223, 14.033], [-1.555, 8.519, 14.033], [-3.962, 9.963, 14.033], [-6.369, 11.408, 14.033], [-8.776, 12.852, 14.033], [-11.183, 14.296, 14.033], [0.834, 4.242, 13.795], [-12.164, 18.204, 13.795], [-1.573, 5.686, 13.795], [-3.98, 7.13, 13.795], [-6.387, 8.575, 13.795], [-8.794, 10.019, 13.795], [-11.202, 11.463, 13.795], [-9.757, 16.759, 13.795], [1.224, 2.114, 11.712], [-11.775, 16.075, 11.712], [-1.184, 3.558, 11.712], [-3.591, 5.002, 11.712], [-5.998, 6.447, 11.712], [-4.554, 11.742, 11.712], [-6.961, 13.187, 11.712], [-9.368, 14.631, 11.712], [2.65, 4.577, 11.471], [-14.201, 14.687, 11.471], [0.242, 6.021, 11.471], [-2.165, 7.465, 11.471], [-4.572, 8.91, 11.471], [-6.979, 10.354, 11.471], [-9.386, 11.798, 11.471], [-11.793, 13.242, 11.471], [-12.367, 17.854, 9.435], [-9.96, 16.41, 9.435], [0.632, 3.893, 9.435], [-1.775, 5.337, 9.435], [-4.182, 6.781, 9.435], [-6.59, 8.226, 9.435], [-8.997, 9.67, 9.435], [-7.552, 14.966, 9.435], [0.614, 1.06, 9.084], [-12.385, 15.021, 9.084], [-1.794, 2.504, 9.084], [-0.349, 7.8, 9.084], [-2.756, 9.244, 9.084], [-5.164, 10.688, 9.084], [-7.571, 12.133, 9.084], [-9.978, 13.577, 9.084], [-10.551, 18.189, 7.261], [-11.996, 12.893, 7.261], [2.447, 4.227, 7.261], [0.04, 5.672, 7.261], [-2.367, 7.116, 7.261], [-4.774, 8.56, 7.261], [-7.181, 10.004, 7.261], [-9.588, 11.449, 7.261], [-12.977, 16.8, 7.0], [-10.57, 15.356, 7.0], [0.022, 2.839, 7.0], [-2.385, 4.283, 7.0], [-4.792, 5.727, 7.0], [-3.348, 11.023, 7.0], [-5.755, 12.468, 7.0], [-8.162, 13.912, 7.0]]}, "structure_after_dft": {"cell_A": [[3.851, 3.851, 0.0], [-15.406, 15.406, 0.0], [0.0, 0.0, 31.782]], "symbols": ["Bi", "Cl", "Bi", "O", "O", "Cl", "Bi", "Cl", "Bi", "O", "O", "Cl", "Bi", "Cl", "Bi", "O", "O", "Cl", "Bi", "Cl", "Bi", "O", "O", "Cl", "Bi", "Cl", "Bi", "O", "O", "Cl", "Bi", "Cl", "Bi", "O", "O", "Cl", "Bi", "Cl", "Bi", "O", "O", "Cl", "Bi", "Cl", "Bi", "O", "O", "Cl", "Ti", "Ti", "Ti", "Ti", "Ti", "Ti", "Ti", "Ti", "Ti", "Ti", "Ti", "Ti", "Ti", "Ti", "Ti", "Ti", "Ti", "Ti", "Ti", "Ti", "Ti", "Ti", "Ti", "Ti", "Ti", "Ti", "Ti", "Ti", "Ti", "Ti", "Ti", "Ti", "Ti", "Ti", "Ti", "Ti", "Ti", "Ti", "Ti", "Ti", "Ti", "Ti", "Ti", "Ti", "Ti", "Ti", "Ti", "Ti", "Ti", "Ti", "Ti", "Ti", "Ti", "Ti", "Ti", "Ti", "Ti", "Ti", "Ti", "Ti", "Ti", "Ti", "Ti", "Ti", "Ti", "Ti", "Ti", "Ti", "Ti", "Ti", "Ti", "Ti", "Ti", "Ti", "Ti", "Ti", "Ti", "Ti", "Ti", "Ti"], "positions_A": [[-17.201, 19.94, 22.812], [-15.27, 21.874, 24.289], [-16.462, 20.65, 18.487], [-17.284, 21.908, 21.705], [-15.272, 19.865, 21.636], [-18.436, 18.851, 17.871], [-17.085, 23.714, 22.925], [-15.333, 25.813, 24.372], [-15.2, 25.691, 20.545], [-17.227, 25.776, 21.645], [-15.288, 23.889, 21.663], [-17.653, 24.008, 18.14], [-13.374, 16.1, 22.994], [-11.462, 18.057, 24.231], [-11.403, 17.994, 20.552], [-13.344, 18.001, 21.569], [-11.414, 16.09, 21.625], [-13.435, 16.1, 17.885], [-13.46, 20.053, 22.862], [-11.352, 21.79, 24.32], [-11.508, 21.942, 20.474], [-13.292, 21.868, 21.614], [-11.425, 19.917, 21.59], [-13.111, 19.491, 18.108], [-9.53, 12.312, 23.117], [-7.589, 14.23, 24.546], [-8.668, 13.308, 18.3], [-9.56, 14.181, 21.86], [-7.574, 12.242, 22.009], [-9.084, 9.784, 17.888], [-9.412, 16.044, 23.004], [-7.73, 18.189, 24.467], [-7.402, 17.889, 20.61], [-9.505, 18.011, 21.635], [-7.548, 16.18, 21.846], [-9.981, 16.48, 18.016], [-5.637, 8.412, 23.09], [-3.656, 10.321, 24.316], [-3.761, 10.408, 20.644], [-5.641, 10.395, 21.764], [-3.741, 8.45, 21.621], [-5.55, 7.847, 18.104], [-5.734, 12.399, 23.166], [-3.546, 14.059, 24.571], [-3.842, 14.386, 20.781], [-5.58, 14.23, 21.974], [-3.716, 12.305, 21.752], [-5.932, 10.822, 17.988], [1.275, 5.471, 16.252], [0.018, 0.226, 16.218], [-1.267, 7.012, 16.296], [-3.707, 7.946, 16.294], [-5.837, 9.355, 16.129], [-7.896, 11.082, 16.253], [-10.433, 12.667, 16.166], [-13.07, 14.147, 16.235], [-0.933, 3.887, 15.893], [1.49, 2.566, 16.099], [-3.279, 5.223, 16.057], [-5.89, 6.331, 16.172], [-8.501, 8.118, 16.166], [-6.889, 13.623, 16.017], [-9.186, 15.08, 16.02], [-11.58, 16.528, 16.034], [-0.592, 1.779, 14.049], [-13.59, 15.741, 14.049], [-2.999, 3.223, 14.049], [-1.555, 8.519, 14.049], [-3.962, 9.963, 14.049], [-6.369, 11.408, 14.049], [-8.776, 12.852, 14.049], [-11.183, 14.296, 14.049], [0.834, 4.242, 13.786], [-12.164, 18.204, 13.786], [-1.573, 5.686, 13.786], [-3.98, 7.13, 13.786], [-6.387, 8.575, 13.786], [-8.794, 10.019, 13.786], [-11.202, 11.463, 13.786], [-9.757, 16.759, 13.786], [1.224, 2.114, 11.773], [-11.775, 16.075, 11.773], [-1.184, 3.558, 11.773], [-3.591, 5.002, 11.773], [-5.998, 6.447, 11.773], [-4.554, 11.742, 11.773], [-6.961, 13.187, 11.773], [-9.368, 14.631, 11.773], [2.65, 4.577, 11.509], [-14.201, 14.687, 11.509], [0.242, 6.021, 11.509], [-2.165, 7.465, 11.509], [-4.572, 8.91, 11.509], [-6.979, 10.354, 11.509], [-9.386, 11.798, 11.509], [-11.793, 13.242, 11.509], [-12.367, 17.854, 9.511], [-9.96, 16.41, 9.511], [0.632, 3.893, 9.511], [-1.775, 5.337, 9.511], [-4.182, 6.781, 9.511], [-6.59, 8.226, 9.511], [-8.997, 9.67, 9.511], [-7.552, 14.966, 9.511], [0.614, 1.06, 9.223], [-12.385, 15.021, 9.223], [-1.794, 2.504, 9.223], [-0.349, 7.8, 9.223], [-2.756, 9.244, 9.223], [-5.164, 10.688, 9.223], [-7.571, 12.133, 9.223], [-9.978, 13.577, 9.223], [-10.551, 18.189, 7.36], [-11.996, 12.893, 7.36], [2.447, 4.227, 7.36], [0.04, 5.672, 7.36], [-2.367, 7.116, 7.36], [-4.774, 8.56, 7.36], [-7.181, 10.004, 7.36], [-9.588, 11.449, 7.36], [-12.977, 16.8, 7.056], [-10.57, 15.356, 7.056], [0.022, 2.839, 7.056], [-2.385, 4.283, 7.056], [-4.792, 5.727, 7.056], [-3.348, 11.023, 7.056], [-5.755, 12.468, 7.056], [-8.162, 13.912, 7.056]]}}], "notes_on_the_results": {"notes": ["in the second cell, the contact's top atoms have rearranged, by up to 0.44 Å over the learned potential's relaxation and DFT's, while the slab's underside was held flat, so the barriers and the step in the vacuum level include any change that this makes in the contact", "a bond in the sheet has changed by over 10%, so the barriers only say where the free sheet's edges would lie"]}, "run_times": ["starting structure from the learned potential PET-MAD, 2 runs (112 to 128 atoms): 132 to 166 s each on 16 vCPUs (AMD EPYC).", "r²SCAN+rVV10 relaxation in our DFT code, 3 runs (112 to 128 atoms): 842 to 5,526 s each on 60 vCPUs (AMD EPYC, Intel Xeon).", "r²SCAN+rVV10 single point in our DFT code, 2 runs (112 to 128 atoms): 183 to 464 s each on 60 vCPUs (AMD EPYC, Intel Xeon).", "r²SCAN+rVV10 single points on the whole and its two parts in our DFT code, 2 runs (112 to 128 atoms): 567 to 607 s each on 60 vCPUs (AMD EPYC, Intel Xeon).", "HSE06 run on the free sheet of BiOCl for its spin–orbit shifts, without the coupling, started from r²SCAN, in our DFT code (6 atoms): 737 s on 16 vCPUs (Intel Xeon).", "HSE06 run on the free sheet of BiOCl for its spin–orbit shifts, with the coupling, started from r²SCAN, in our DFT code (6 atoms): 1,462 s on 16 vCPUs (Intel Xeon)."]}